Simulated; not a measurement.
{"formula": "FePd5Au4", "space_group": "P4/mmm", "property": "magnetic ground state among collinear orders", "method": {"name": "r²SCAN", "program": "dft", "known_error": "On metals of V to Ni other than oxides and halides in our tests, it told rightly whether a magnet has a net moment or is an antiferromagnet in 82 of 96, made strong magnets' net moments 14% too large on average, and gave moments to 13 of 22 that have no magnetic order. Its competing phases and elements may have used any of our builds. Put on one zero, their energies agreed within 0.13 meV per atom in nine of ten, but about one magnetic run in fifty ended in another state."}, "notes": ["The moments are spins alone, and a site's is that within a sphere whose radius is about 0.4 of its atom's shortest bond.", "A label such as Pd2 counts that element's sites, in the structure's order.", "The values with spin–orbit coupling rest on a further run, with no atom moved and the spins started along c. All the others leave it out.", "r²SCAN puts the magnetic metals Cr, Fe and Co too low in energy beside many of their compounds, so one that has been made can seem unstable, most of all where that element is among its competing phases.", "Plain r²SCAN's moments in the antiferromagnetic metals that we tested were about right where the measured ones are large, but 1 to 2 μB too high where those are about 2 μB or less. Plain r²SCAN also gives moments, small or large, to many metals that have no magnetic order."], "caution": "Some of these results are doubtful; see the notes after them.", "values": {"magnetic_order": "antiferromagnetic", "kind_of_order_is_decided_in_this_method": false, "net_moment_μB_per_formula_unit": 0.0, "site_moments_μB": {"Fe": [3.44, -3.44], "Pd2": [0.29, -0.29]}, "with_spin_orbit": {"sizes_of_spin_moments_μB": {"Fe": 3.44, "Pd": {"from": 0.0, "to": 0.29}}}, "without_it_on_the_same_k_points": {"sizes_of_spin_moments_μB": {"Fe": 3.44, "Pd": {"from": 0.0, "to": 0.29}}}, "list_of_orders": [{"order": "the ground state's order (spins opposed in none of the Fe–Fe pairs at 2.88 Å and all at 18.99 Å)", "energy_meV_per_magnetic_atom": -7.4}, {"order": "spins opposed in none of the Fe–Fe pairs at 2.88 Å and half at 18.99 Å", "energy_meV_per_magnetic_atom": -0.1}, {"order": "parallel spins", "energy_meV_per_magnetic_atom": 0}, {"order": "spins opposed in all of the Fe–Fe pairs at 2.88 Å and none at 18.99 Å", "energy_meV_per_magnetic_atom": 59}]}, "structure": {"cell": {"a": 2.879, "c": 18.994}, "sites": [["Fe", "1a", 0, 0, 0], ["Pd", "1d", 0.5, 0.5, 0.5], ["Pd", "2h", 0.5, 0.5, 0.0846], ["Pd", "2h", 0.5, 0.5, 0.2938], ["Au", "2g", 0, 0, 0.1912], ["Au", "2g", 0, 0, 0.397]], "relaxed_in": "r²SCAN", "starting_structure": "a calculated one from the Alexandria database"}, "ground_state": {"method": "r²SCAN", "program": "dft", "energy_above_hull_meV_per_atom": 11}, "notes_on_the_results": {"notes": ["By their coarse meshes of k-points, the list's energies can be several meV off.", "The magnetic order is undecided, since the lowest states are too close to rank with confidence. One of them has a net moment of 4.0 μB per formula unit, and the values are for another. Spins are parallel out to 18.43 Å, and opposed in all of the Fe–Fe pairs at 18.99 Å and in all at 19.21 Å. The spins form alternating (001) layers, 19.0 Å apart.", "This is the lowest state found from 11 collinear starts. The list's distances and energies, per Fe, are from rougher runs with fewer k-points, on the structure relaxed from parallel spins. With the full k-points, and relaxed only where that promised a gain, this state lies 1.6 meV per Fe below parallel spins. Relaxing this order promised next to no gain, so its structure is the one to which the parallel start relaxed. The list leaves out further states, from +73 up."]}}